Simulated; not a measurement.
{"film": "amorphous In–Zn oxide (In:Zn = 1:3)", "defect": "one F in place of an O", "series": "F atoms in place of O in amorphous In–Zn oxide (In:Zn = 1:3), from site to site", "method": "Plane-wave PAW DFT in our DFT code, at the one k-point (¼, ¼, ¼) and at the film's own fixed lattice. r²SCAN found the structures, with the middle of a smooth cutoff at 330 eV in the searches and then at 540 eV. HSE06, DD-PBE0 and HISS are single points at those structures, at 510 eV. DD-PBE0 has 1/ε∞ = 0.252 of exact exchange, by the film's calculated ε∞, and HISS is a double range-separated hybrid. An even number of electrons was relaxed without spin, and then tested for a lower magnetic state in r²SCAN, but not in the hybrids. \"HSE06, relaxed\" is no single point, but has each structure converged again in HSE06. At each charge DFT relaxed starting structures about the site. Where a first round of those gave a form of the wanted sort, with an even number of electrons, a learned potential proposed more. The lowest form of that sort was taken, which needn't be the lowest in the cell. Where hops were searched, it then settled, step by step, into any lower minimum that it reaches with its charge kept, either over less than 0.2 eV or, if that minimum is no hop away, by a way no higher than its lowest hop. The film wasn't annealed about it. At +1 it's the ion F⁻ at the chosen O's site, or within 2.5 Å of it. At −1, r²SCAN searched for a form that traps two further electrons on metals, of which one lies within 4.2 Å of that site or of the ion. Where there is none, or the level (+1/−1) lies over the conduction edge, it's a shallow donor as far as this search shows, and any such trap is at most metastable. Its starts had the ion at or beside its site, so that form and level are for an ion that has had no time to diffuse away. Parting into a neutral vacancy and a distant ion is often lower, and is estimated apart, where both were calculated. That adds the vacancy's formation energy to that of the added ion that is its cell's lowest in r²SCAN, with no interaction or barrier. Charge 0 wasn't searched, since all three traps of one electron that we tested gave it to the band in a larger cell. A formation energy has the Fermi level at the same method's conduction edge, counts F from ½F₂ and O from ½O₂ at rest, and has Kumagai and Oba's correction for a charge's images. A level (q/q′) is the Fermi level at which those charges' lowest forms tie. Unless they say otherwise, levels are counted from the same method's conduction edge in the perfect cell, with its atoms at rest, so a positive one is in the band. The valence edge is that cell's highest filled level, and a level under it means that the holes would rather be in the band. Two charges' forms may lie at different places, and what is calculated from both then includes the energy of that move. The edges are from a 2×2×2 mesh through Γ. Electrons that spread over more than a quarter of the atoms are the band's, and give no value. Atoms' charges and spins, lengths and harmonic wavenumbers are r²SCAN's, the last with all but the defect's own atoms held. A free energy adds the ideal gases, those atoms' modes and an O₂'s spin states, less the chosen O's three modes for each O of the film that those atoms include or replace, and no other change in the film's vibrations or edges. To see whether the glass itself had relaxed, each of r²SCAN's forms was undone and relaxed, which can miss a gain. A form one hop away wasn't, and may include one. It's the end of a hop that was recorded, and others may end lower. In, Ga and Zn count as bonded to O, F or N within 2.65, 2.35 and 2.5 Å, and to Cl within 0.35 more. Two anions are bonded within 2.1 Å, or 2.3 with Cl. A metal's count of O leaves out an added O₂. Its bond to O is broken or made if it passes that length by 0.15 Å on both sides. Coordinates are in Å from the middle of the defect's anions, or from the O that has most of a lone hole, as are a form's distances to the chosen site and to other forms. The film's change leaves out any atom that is added or taken out, with its bonds.", "film's_making": "The film is modelled by 7 cubic, periodic and stoichiometric cells of 153 atoms, with no surface and no hydrogen of their own. A learned potential cooled each from a melt, at 30 K/ps from 1,900 to 700 K, at no pressure. Most compositions were cooled more slowly, but those like this one then tend to crystallise. 3 more of this film's cells were dropped for beginning to crystallise. r²SCAN relaxed the cells to zero pressure, though a cube keeps a shear stress of about 1 GPa, and aged them: it put a vacancy (neutral, and +2) or a proton at each O, or a hydride beside each metal atom, relaxed, undid that and relaxed again, and kept any form that was over 0.04 eV lower with no O–O or metal–metal bond. A wider search can still find lower ones. A sputtered or ALD film isn't made so, and its structure may differ.", "known_errors": "At 30 sites of ten such defects in three compositions, r²SCAN's search was repeated with up to twice the starts and other random shakes. Of their 55 forms, 51 kept their energy within 0.05 eV. The other four differed by 0.3 to 0.5 eV (20 to 35% of r²SCAN's mean gap), two each way, so a search can miss a lower form. The two that fell were among the five traps beside F or Cl, so the level (+1/−1) may well be too high, there by 0.15 eV. In cells four times as large, relaxed again in r²SCAN at the lower cutoff and with no new search, 55 formation energies moved by 0.13 eV, and 39 levels by 0.12 (root mean squares; both about 9% of that gap). Those of charged added O, of two holes and of two trapped electrons moved by up to 0.5. At the same structures, 16 r²SCAN levels differed in VASP by 0.04 eV, and 47 formation energies by 0.08 (root mean squares; 3 and 6% of that gap). From each method's conduction edge, 27 two-electron levels of added O, and of N, F or Cl in an O's place, lay on average 0.60 eV higher in r²SCAN than in the RPA with G₀W₀'s edge, and 0.42 higher in HSE06 (20 and 14% of G₀W₀'s gap). DD-PBE0's and HISS's differed from the RPA's by 2 and 4% of it (root mean squares).", "lab_check": "No energy or level of this defect in an amorphous film was compared with a measurement, so those and their trends with composition are unchecked. In crystals, the enthalpies of making ZnF₂ and GaF₃ from their metals' oxides and F₂, with O₂ given off, were compared with measured ones, at 298 K and with r²SCAN's harmonic modes. HSE06's were 2.5% off (0.05 eV for each F; a root mean square), within our bar of 0.2 eV, r²SCAN's and DD-PBE0's 3%, and HISS's 6%. In crystalline In₂O₃ and ZnO, r²SCAN's search found no form that traps further electrons. That agrees with measured films of In₂O₃ and (Mg,Zn)O, in which F is a shallow donor, though most of their F gives no carrier. HSE06's gap of amorphous InGaZnO₄ is 21% under measured ones, and DD-PBE0's and HISS's are 8 to 9% over.", "cell": {"atoms": "In18 Zn54 O81", "side_Å": 12.35, "film's_density_g/cm³": 6.03}, "site": "cell 1, site 89 (InZn3), an O that was chosen at random, apart from its cell's others", "that_O_in_the_perfect_film": {"its_metals_(and_how_many_O_each_has)": "Zn at 1.93 Å (4 O), Zn at 2.02 Å (4 O), Zn at 2.03 Å (4 O), In at 2.11 Å (5 O)", "Bader_charge_e": -1.28, "electron's_potential_energy_over_the_mean_at_O_eV": -0.46, "atoms_within_3.5_Å_of_it_xyz": "O 0.00 0.00 0.00; Zn 0.92 1.59 0.58; Zn 0.86 -1.19 1.38; Zn -1.68 1.02 -0.49; In 0.08 -1.05 -1.82; O -2.50 0.75 1.26; O -2.57 -0.40 -1.51; O 0.70 0.75 -2.90; O 2.18 -1.51 -1.58; O -0.11 -0.81 3.03; Zn -1.96 -0.81 2.33; O 0.20 -2.99 1.06; O 2.33 2.20 -0.54; O -0.67 3.04 1.04; O 1.58 1.68 2.42; O -1.15 -2.85 -1.56; O 2.69 -1.20 1.81"}, "cell's_gap_eV": {"r²SCAN": 0.95, "HSE06": 2.07, "DD-PBE0": 2.78, "HISS": 2.97, "HSE06, relaxed": 2.12}, "calculated_static_permittivity_in_the_correction": 13.3, "charges": [{"charge": "+1", "starting_structures": "26", "it_is": "a fluoride ion", "its_anions": [{"atom": "F", "its_metals_(and_how_many_O_each_has)": "Zn at 2.05 Å (4 O), Zn at 2.11 Å (3 O), In at 2.24 Å (5 O)", "Bader_charge_e": -0.8}], "from_the_chosen_site_Å": 0.28, "film's_change": {"furthest_move": "Zn by 1.33 Å", "move_over_0.5_Å": "3 Zn and 2 O", "bonds_broken": "2 Zn–O", "bonds_made": "3 Zn–O"}, "atoms_within_3.5_Å_xyz": "F 0.00 0.00 0.00; Zn 1.96 0.38 0.46; Zn -1.75 1.01 -0.58; In 0.02 -1.14 -1.93; O 2.09 -1.11 -1.23; O -2.40 0.59 1.15; Zn 1.19 -1.90 1.59; O -2.16 -0.54 -1.72; Zn -1.77 -0.97 2.20; O 0.06 -1.05 2.90; O 0.70 0.59 -3.01; O 1.78 1.39 2.20; O 2.53 1.87 -0.65; O -0.77 3.16 1.00", "its_own_atoms'_wavenumbers_cm⁻¹": [364, 292, 130], "formation_energy_eV": {"r²SCAN": -1.07, "HSE06": -0.75, "DD-PBE0": -0.44, "HISS": -0.23, "HSE06, relaxed": -0.72}, "of_which_the_images'_correction_in_r²SCAN_eV": 0.11, "to_add_for_a_free_energy_eV": {"against": "1 bar of F₂ and 0.2 bar of O₂", "100 °C": -0.08}}, {"charge": "−1", "starting_structures": "44, of which 33 shared their charge with a band, or had no bond to hold it", "it_is": "a fluoride ion, with two electrons trapped near it", "its_anions": [{"atom": "F", "its_metals_(and_how_many_O_each_has)": "Zn at 2.05 Å (3 O), In at 2.18 Å (5 O), Zn at 2.28 Å (3 O), Zn at 2.32 Å (2 O)", "Bader_charge_e": -0.8}], "trapped_electrons": {"of_the_highest_filled_level": "Zn with 2 O has 16% (and gains 0.54 e), Zn with 3 O has 9% (and gains 0.21 e), Zn with 3 O has 8% (and gains 0.16 e)", "closest_of_those_metals": "Zn–Zn at 2.39 Å, against 2.62 in the perfect film"}, "from_the_chosen_site_Å": 0.42, "film's_change": {"furthest_move": "O by 0.75 Å", "move_over_0.5_Å": "1 O and 1 Zn", "bonds_broken": "1 In–O and 3 Zn–O", "bonds_made": "2 In–O and 1 Zn–O"}, "atoms_within_3.5_Å_xyz": "F 0.00 0.00 0.00; Zn 0.84 -1.25 1.39; In -0.28 -0.71 -2.04; Zn 0.42 2.22 0.34; Zn -1.75 1.42 -0.54; O 1.86 -1.21 -1.81; O -0.29 -0.64 2.81; O -0.06 -2.86 0.93; O -2.59 0.00 -1.56; O -2.66 0.97 1.12; Zn -2.13 -0.63 2.12; O 1.34 1.90 2.12; O 0.37 1.08 -3.03; O 2.01 2.55 -0.70; O 2.68 -1.21 1.65; O -1.41 -2.54 -1.72; Zn 3.10 -1.50 -0.26", "its_own_atoms'_wavenumbers_cm⁻¹": [342, 253, 147], "trapped_electrons'_Kohn–Sham_level_from_the_conduction_edge_eV": {"r²SCAN": 0.3, "HSE06": -0.14, "DD-PBE0": -0.78, "HISS": -0.5, "HSE06, relaxed": -0.39}, "formation_energy_eV": {"r²SCAN": 0.88, "HSE06": 0.85, "DD-PBE0": 0.56, "HISS": 0.81, "HSE06, relaxed": 0.8}, "of_which_the_images'_correction_in_r²SCAN_eV": 0.06, "to_add_for_a_free_energy_eV": {"against": "1 bar of F₂ and 0.2 bar of O₂", "100 °C": -0.08}}], "between_the_charges'_forms_in_r²SCAN_Å": {"+1 and −1": 0.6}, "levels_from_the_conduction_edge_eV": {"(+1/−1)": {"r²SCAN": 0.97, "HSE06": 0.8, "DD-PBE0": 0.5, "HISS": 0.52, "HSE06, relaxed": 0.76}}, "stablest_of_these_charges_at_the_conduction_edge,_before_any_hop": {"r²SCAN": "+1", "HSE06": "+1", "DD-PBE0": "+1", "HISS": "+1", "HSE06, relaxed": "+1"}, "those_methods_agree_on_it": true, "formation_energy_of_this_site's_bare_vacancy,_before_any_settling_elsewhere,_by_charge_eV": {"+2": {"r²SCAN": 3.22, "HSE06": 3.6, "DD-PBE0": 4.24, "HISS": 4.9, "HSE06, relaxed": 3.64}, "0": {"r²SCAN": 3.46, "HSE06": 3.32, "DD-PBE0": 3.34, "HISS": 3.9}}, "energy_of_filling_it_from_½F₂,_with_electrons_at_the_conduction_edge_eV": {"from charge 0 to +1": {"r²SCAN": -4.53, "HSE06": -4.07, "DD-PBE0": -3.78, "HISS": -4.13}, "from charge +2 to +1": {"r²SCAN": -4.29, "HSE06": -4.35, "DD-PBE0": -4.68, "HISS": -5.13, "HSE06, relaxed": -4.36}}, "if_it_parts_into_that_vacancy_and_a_distant_ion": {"added_ions_compared_in_this_cell": 2, "formation_energy_of_the_lowest_at_−1_eV": {"r²SCAN": -2.63, "HSE06": -2.61, "DD-PBE0": -2.93, "HISS": -3.31, "HSE06, relaxed": -2.63}, "its_sum_with_the_neutral_vacancy's_eV": {"r²SCAN": 0.83, "HSE06": 0.71, "DD-PBE0": 0.41, "HISS": 0.59}, "that_sum_over_the_searched_form_at_−1_eV": {"r²SCAN": -0.05, "HSE06": -0.14, "DD-PBE0": -0.15, "HISS": -0.22}, "level_(+1/−1)_with_that_sum,_from_the_conduction_edge_eV": {"r²SCAN": 0.95, "HSE06": 0.73, "DD-PBE0": 0.43, "HISS": 0.41}}, "notes": ["At charge +1, this is the form into which it settled while its hops were searched, 0.11 eV under the first search's lowest in r²SCAN. ", "At charge −1, in r²SCAN and HSE06, the highest filled level lies over the conduction edge or within 0.3 eV of it, so in a larger cell the band may take its electrons.", "In r²SCAN, HSE06, DD-PBE0, HISS and relaxed HSE06 it's a shallow donor here, unless the ion can leave its site behind, and this form at −1 is at most metastable."], "note_on_the_runs": "A run of rough relaxations has up to four, with the time of all and the steps of the longest.", "run_times": ["rough r²SCAN relaxations of a search, in our DFT code, 30 runs (153 atoms): 75 to 1,848 s each on 4 vCPUs (AMD EPYC, Intel Xeon).", "relaxations with a learned potential, and not DFT (153 atoms): 6 s on one shared H100.", "r²SCAN relaxation and single point, in our DFT code, 4 runs (153 atoms): 121 to 252 s each on 8 vCPUs (AMD EPYC, Intel Xeon).", "single points in HSE06, DD-PBE0, HISS, with the search for lower states, in our DFT code, 2 runs (153 atoms): 751 to 1,168 s each on 16 vCPUs (AMD EPYC).", "HSE06 relaxation and single point, in our DFT code, 2 runs (153 atoms): 339 to 468 s each on 16 vCPUs (AMD EPYC).", "r²SCAN force constants by finite differences, in our DFT code, 4 runs (153 atoms): 132 to 236 s each on 8 vCPUs (AMD EPYC).", "the molecule F₂ in each method, with its modes, in our DFT code (2 atoms): 129 s on 8 vCPUs (AMD EPYC).", "the molecule O₂ in each method, in our DFT code (2 atoms): 72 s on one H200.", "single points in HSE06, DD-PBE0, HISS, with the search for lower states, in our DFT code (153 atoms): 35 s on one H100.", "HSE06 relaxation and single point, in our DFT code (153 atoms): 30 s on one H100.", "rough r²SCAN relaxations of a search, in our DFT code (153 atoms): 41 s on 8 vCPUs (AMD EPYC).", "r²SCAN relaxation and single point, in our DFT code (153 atoms): 15 s on one H200.", "single points in HSE06, DD-PBE0, HISS, with the search for lower states, in our DFT code (153 atoms): 46 s on one H200.", "HSE06 relaxation and single point, in our DFT code (153 atoms): 18 s on one H200.", "single points in r²SCAN, HSE06, DD-PBE0, HISS, with the search for lower states, in our DFT code (153 atoms): 107 s on one H200.", "single points in HSE06, with the search for lower states, in our DFT code (153 atoms): 33 s on one H200."]}